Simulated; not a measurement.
{"reaction": "TeF2 + NH3 → TeF(NH2) + HF", "what": "Exchange of F in tellurium difluoride with NH3, in the gas", "ligands": {"NH2": "amido"}, "about": "Each species is calculated as one uncharged molecule in vacuum, in its lowest form found, whatever its form in a real solid, liquid or vapour. Molecules are chosen to fill series, and some have never been made.", "series": ["Exchange of F in MF2 with NH3, in the gas", "Exchange of X in TeX2 with NH3, in the gas"], "method": {"program": "The DFT code, in Gaussian basis sets, with all electrons and scalar relativity (X2C).", "structures": "Shapes, conformers and spins were searched with the learned potential OrbMol-v2. The lowest few of each spin were then relaxed in PBE0-D3(BJ), which also gave the harmonic vibrations. That used x2c-TZVPPall on C and H, and the energies' basis on other atoms.", "energies": "Single points on those structures, each with a search for lower electronic states, in x2c-TZVPPall (quadruple zeta from K on) with added diffuse functions, and with no counterpoise correction. Open shells are unrestricted, and so is a singlet where that lowers it. Each species has the spin that is lowest in ωB97M-V, which is the main method. ωB97M(2) is a double hybrid.", "CCSD(T)": "On restricted Hartree–Fock orbitals, in x2c-TZVPPall, plus MP2's change on going to x2c-QZVPPall with added diffuse functions. Hf to Hg instead have cc-pwCVTZ-PP and cc-pwCVQZ-PP, with core potentials. The valence is correlated, with any shells just under it, and the rest is frozen. It isn't extrapolated to a complete basis.", "thermal_terms": "An ideal gas at 1 bar, of rigid rotors with PBE0-D3(BJ)'s unscaled harmonic vibrations. The entropy of modes under about 100 cm⁻¹ is damped by Grimme's formula. Only one conformer counts, so entropies and free energies of floppy molecules are rough. All the methods share these terms, and the spin–orbit shift.", "charges_and_bond_orders": "Intrinsic charges and spin populations come from the DFT code's own form of intrinsic atomic orbitals, and bond orders are Wiberg–Mayer indices in similar orbitals.", "spin_orbit_coupling": "Its shift is that of self-consistent two-component PBE0, in a triple-zeta basis with spin–orbit core potentials on heavy atoms. A light degenerate radical has its first-order lowering instead, and a free F, Cl or Br atom has its hydride's shift plus that lowering (an atom's from the DFT code's built-in PBE atom)."}, "check_against_measurements": "This reaction counts as unchecked, as the check had too few cases like it. On 30 measured exchange enthalpies (nearly all the mean, per ligand, of replacing all of a centre's halides, methyls or hydrides with HF or water), ωB97M-V is off by a mean of 5 kJ/mol (11%), and passes the marks that were set beforehand.", "check_of_the_search": "Of 139 random reactions that were searched again, with 2.5 times the effort and other random starts, 0 of 263 species and 2 of 32 saddles came out over 4 kJ/mol lower. The largest fall in a barrier was 41 kJ/mol (13%). The reaction enthalpies moved by a mean of 0.1 kJ/mol (0.04%). That leaves out 1 whose repeat hadn't ended.", "products_less_reactants": {"enthalpy_at_298_K_kJ_per_mol": {"ωB97M-V": -7.7, "PBE0-D3(BJ)": -14.9, "r²SCAN-D4": -6.3, "ωB97M(2)": -10.4, "CCSD(T)": -17.0}, "agreement": "The 5 values agree on its sign. They span 11 kJ/mol, or 139% of ωB97M-V's.", "its_parts_kJ_per_mol": {"ωB97M-V electronic energy": -8.7, "spin–orbit shift": 2.8, "PBE0-D3(BJ) zero-point energy": -1.9, "heating to 298 K": 0.2}, "PBE0-D3(BJ)_entropy_at_298_K_J_per_mol_K": -6, "ωB97M-V_Gibbs_energy_at_1_bar_kJ_per_mol": {"298 K": -6, "500 K": -5, "700 K": -5}, "D3(BJ)_dispersion's_part_of_PBE0's_value_kJ_per_mol": -2.5}, "barrier": {"path": "One step, in the reactant's spin, in which one molecule of the co-reactant binds to the centre, and passes a hydrogen to the leaving ligand's donor atom. No other mechanism was searched, and one may be faster. Any complex of the two reactants isn't calculated here. Where a Lewis acid meets a base such as NH3 or H2O, the barrier from their complex can be higher by 100 kJ/mol or more.", "search": "It's the lowest found in 16 tries with the learned potential OrbMol-v2, refined in PBE0-D3(BJ). It was followed downhill to both sides in PBE0-D3(BJ) too.", "check_against_measurements": "This kind of step is unchecked, as the check had no such case. A check on 9 measured activation energies (of β-hydride elimination from alkyls of B, Al and Ga, and of the decay of SiH4, Si2H6 and GeH4) missed its marks, as only 5 gave a saddle in PBE0. With ωB97M-V added for such saddles, 9 of the same cases give one, and ωB97M-V is off by a mean of 10 kJ/mol (6.3%), and most on Si2H6, whose saddle lies under its products. Its changes between like molecules are 83% off, and too few are clear for a verdict.", "from_the_separate_reactants_to_the_saddle_without_tunnelling": {"enthalpy_at_298_K_kJ_per_mol": {"ωB97M-V": 63.1, "PBE0-D3(BJ)": 49.2, "r²SCAN-D4": 45.5, "ωB97M(2)": 65.4, "CCSD(T)": 63.1}, "agreement": "The 5 values agree on its sign. They span 20 kJ/mol, or 32% of ωB97M-V's.", "its_parts_kJ_per_mol": {"ωB97M-V electronic energy": 68.0, "spin–orbit shift": 0.1, "PBE0-D3(BJ) zero-point energy": 0.7, "heating to 298 K": -5.7}, "PBE0-D3(BJ)_entropy_at_298_K_J_per_mol_K": -153, "ωB97M-V_Gibbs_energy_at_1_bar_kJ_per_mol": {"298 K": 109, "500 K": 140, "700 K": 171}, "D3(BJ)_dispersion's_part_of_PBE0's_value_kJ_per_mol": -6.3}, "saddle_in_PBE0-D3(BJ)": {"imaginary_wavenumber_cm⁻¹": 385, "breaking": [{"bond": "N–H", "length_Å": 1.353, "order": 0.38}, {"bond": "Te–F", "length_Å": 2.413, "order": 0.2}], "forming": [{"bond": "F–H", "length_Å": 1.066, "order": 0.44}, {"bond": "Te–N", "length_Å": 2.142, "order": 0.75}], "moving_hydrogen's_intrinsic_charge_e": 0.41, "centre's_intrinsic_charge_e": 0.92, "atoms_Å": "Te 0.000 0.000 0.000; F 0.296 -0.346 1.873; F 1.970 -1.360 0.298; N 1.122 -0.628 -1.713; H 1.875 -1.213 -0.753; H 0.594 -1.229 -2.331; H 1.527 0.145 -2.224"}}, "rates": {"method": "Transition-state theory for this one path, with no tunnelling or recrossing, for a free precursor molecule in 100 Pa of the co-reactant. It's capped where the step or its reverse would outrun the collisions of hard spheres 5 Å across. Where the two bind by over about 90 kJ/mol, most of the precursor can be held as their complex, and reacts more slowly than this. It's the forward rate alone, in the high-pressure limit, so a small molecule at a reactor's pressure can be far slower, and a surface far faster. The rates aren't checked against measurements, and an error of 10 kJ/mol changes one 8-fold at 300 °C. The methods share their entropies, whose error can be tenfold too, and isn't in the spread.", "200 °C": {"log10_of_the_rate_per_s": {"ωB97M-V": -5.0, "PBE0-D3(BJ)": -3.5, "r²SCAN-D4": -3.1, "ωB97M(2)": -5.3, "CCSD(T)": -5.0}, "spread_across_methods_in_powers_of_ten": 2.2, "in_ωB97M-V": {"set_by": "the saddle", "ΔH_kJ_per_mol": 63, "log10_of_the_prefactor_of_exp(−ΔH/RT)_per_s": 1.9}}, "300 °C": {"log10_of_the_rate_per_s": {"ωB97M-V": -3.7, "PBE0-D3(BJ)": -2.5, "r²SCAN-D4": -2.1, "ωB97M(2)": -4.0, "CCSD(T)": -3.7}, "spread_across_methods_in_powers_of_ten": 1.8, "in_ωB97M-V": {"set_by": "the saddle", "ΔH_kJ_per_mol": 64, "log10_of_the_prefactor_of_exp(−ΔH/RT)_per_s": 2.0}}, "400 °C": {"log10_of_the_rate_per_s": {"ωB97M-V": -2.8, "PBE0-D3(BJ)": -1.8, "r²SCAN-D4": -1.5, "ωB97M(2)": -3.0, "CCSD(T)": -2.8}, "spread_across_methods_in_powers_of_ten": 1.5, "in_ωB97M-V": {"set_by": "the saddle", "ΔH_kJ_per_mol": 64, "log10_of_the_prefactor_of_exp(−ΔH/RT)_per_s": 2.2}}}, "species": [{"species": "TeF2", "name": "tellurium difluoride", "formula": "F2Te", "spin": "singlet", "starts_relaxed": {"by the learned potential": 8, "by DFT, until clearly higher": 3}, "in_PBE0-D3(BJ)": {"bonds_to_the_centre": [{"ligand": "F", "count": 2, "distances_Å": {"Te–F": 1.888}, "bond_order": 0.7, "relaxed_force_constant_N_per_m": 406, "ligand's_intrinsic_charge_e": -0.55}], "angles_degrees": {"F–Te–F": [94]}, "centre's_charge_e": {"intrinsic": 1.1, "Bader": 1.33}, "dipole_moment_D": 2.65, "highest_filled_level_eV": -6.72, "orbital_gap_eV": 3.94, "zero_point_energy_kJ_per_mol": 9.0, "entropy_at_298_K_J_per_mol_K": 281, "strongest_harmonic_infrared_bands_[cm⁻¹,km/mol]": [[211, 5], [638, 93], [657, 64]], "atoms_Å": "Te 0.000 0.000 0.000; F -0.461 -0.362 1.795; F 1.552 -1.076 0.032"}}, {"species": "NH3", "name": "ammonia", "formula": "H3N", "smiles": "N", "spin": "singlet"}, {"species": "TeF(NH2)", "name": "amidofluorotellurium", "formula": "H2FNTe", "spin": "singlet", "starts_relaxed": {"by the learned potential": 24, "by DFT, until clearly higher": 3}, "in_PBE0-D3(BJ)": {"bonds_to_the_centre": [{"ligand": "F", "count": 1, "distances_Å": {"Te–F": 1.927}, "bond_order": 0.59, "relaxed_force_constant_N_per_m": 337, "ligand's_intrinsic_charge_e": -0.59}, {"ligand": "NH2", "count": 1, "distances_Å": {"Te–N": 1.953}, "bond_order": 1.07, "relaxed_force_constant_N_per_m": 315, "ligand's_intrinsic_charge_e": -0.25}], "angles_degrees": {"F–Te–N": [100]}, "centre's_charge_e": {"intrinsic": 0.84, "Bader": 1.12}, "dipole_moment_D": 2.14, "highest_filled_level_eV": -6.29, "orbital_gap_eV": 4.63, "zero_point_energy_kJ_per_mol": 72.9, "entropy_at_298_K_J_per_mol_K": 294, "strongest_harmonic_infrared_bands_[cm⁻¹,km/mol]": [[441, 184], [588, 85], [713, 38], [3582, 24], [3698, 54]], "atoms_Å": "Te 0.000 0.000 0.000; F -1.440 1.041 -0.746; N 0.312 0.974 1.664; H 0.725 1.891 1.600; H -0.390 0.909 2.383"}}, {"species": "HF", "name": "hydrogen fluoride", "formula": "HF", "smiles": "F", "spin": "singlet"}], "run_times": ["search over shapes, conformers and spins, with the learned potential OrbMol-v2, 4 runs (2 to 5 atoms): 6 to 23 s each on 4 vCPUs (AMD EPYC).", "PBE0-D3(BJ) relaxations and vibrations, in the DFT code, 4 runs (2 to 5 atoms): 4 to 140 s each on 4 vCPUs (AMD EPYC).", "single points in four functionals, with PBE0's charges and bond orders, in the DFT code, 5 runs (2 to 7 atoms): 9 to 106 s each on 4 vCPUs (AMD EPYC).", "PBE0 single points without and with spin–orbit coupling, in the DFT code, 5 runs (2 to 7 atoms): 3 to 9 s each on 4 vCPUs (AMD EPYC).", "CCSD(T) in a triple-zeta basis, and MP2 in a quadruple-zeta one, in the DFT code, 3 runs (2 to 4 atoms): 3 to 12 s each on 4 vCPUs (AMD EPYC, Intel Xeon).", "CCSD(T) in a triple-zeta basis, and MP2 in a quadruple-zeta one, in the DFT code, 2 runs (5 to 7 atoms): 15 to 27 s each on 8 vCPUs (AMD EPYC).", "search for the saddle point, with the learned potential OrbMol-v2 (7 atoms): 83 s on 4 vCPUs (AMD EPYC).", "PBE0-D3(BJ) saddle search and vibrations, in the DFT code (7 atoms): 225 s on 4 vCPUs (AMD EPYC)."]}